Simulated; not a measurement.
{"formula": "Cs2NbF7", "space_group": "C2/c", "property": "band gap", "method": {"name": "HSE06, without phonons or spin–orbit coupling, but for the values that name the coupling", "program": "dft", "known_error": "We have no test on such crystals, and in our tests on other compounds of early transition metals HSE06 was usually wider than the measured gap, mostly an edge of absorption, by 0.4 to 1.0 eV."}, "notes": ["HSE06's band edges were sought on its k-mesh, at points where the ground state's bands lie at or near their edges, and where its own levels pointed to a narrower gap. So a place that symmetry doesn't fix is usually taken from those bands, and is only rough.", "Coordinates of k are in the reciprocal axes of the conventional cell."], "values": {"band_gap_eV": 6.72, "gap_type": "direct", "valence_top_at": "near k = (0.05, 0.49, −0.01)", "conduction_bottom_at": "near k = (0.05, 0.49, −0.01)", "least_direct_gap_eV": 6.72, "band_gap_with_spin_orbit_eV": 6.71}, "structure": {"cell": {"a": 15.099, "b": 6.98, "c": 9.544, "beta": 131.87}, "sites": [["Cs", "8f", 0.171, 0.0245, 0.2412], ["Nb", "4e", 0, 0.5551, 0.25], ["F", "4e", 0, 0.8454, 0.25], ["F", "8f", 0.0707, 0.3743, 1.0031], ["F", "8f", 0.0982, 0.3289, 0.3985], ["F", "8f", 0.1494, 0.3892, 0.8116]], "relaxed_in": "r²SCAN", "starting_structure": "a calculated one from the Alexandria database"}, "ground_state": {"method": "r²SCAN", "program": "dft", "energy_above_hull_meV_per_atom": 21, "band_gap_eV": 5.22, "magnetic_order": "none"}, "notes_on_the_results": {"notes": ["The conduction bands are as low at the zone-boundary point k = (0.5, 0.5, 0), to within 0.01 eV.", "The gap with spin–orbit coupling is HSE06's, less the 0.01 eV that the coupling takes from the gap in r²SCAN on this structure.", "The remaining notes are on the crystal's structure and ground state.", "The crystal lies 21 meV per atom above another structure of this formula, one built by analogy with a form of K₂NbF₇, in space group P2_1/c."]}, "run_times": {"this_property": ["HSE06 single point with band energies (20 atoms, 18 k-points, bands at 7 k-points): 19 s on 16 vCPUs (AMD EPYC).", "r²SCAN+SOC single point with band energies (20 atoms, 30 k-points, with a search for the band edges over many further k-points): 21 s on 16 vCPUs (AMD EPYC).", "Together these used 11 vCPU-minutes.", "Of these, the runs added for a study of the band edges with spin–orbit coupling (methods run: r²SCAN+SOC) used 5.6 vCPU-minutes.", "A calculation may also rest on runs that weren't added for it."]}}